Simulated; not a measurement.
{"formula": "CsKPo2", "space_group": "P-6m2", "property": "relaxed structure and formation energy", "method": {"name": "r²SCAN+rVV10", "program": "our DFT code", "known_error": "On compounds with a large volume per atom in our tests, it missed measured formation enthalpies by 0.06 eV per atom and volumes by 1.7% on average."}, "notes": ["A learned potential took the relaxation's first steps, and DFT finished it. No distortion of lower symmetry was looked for, except any that an order of spins or orbitals brings, so the crystal may be unstable against one.", "The values with spin–orbit coupling rest on a further run, with no atom moved. All the others leave it out. In our tests on six compounds, our DFT code and VASP differed by 0.01 eV per atom on average in the coupling's effect on the formation energy. The states at the Fermi level that it has with the coupling are averaged over about 0.1 eV.", "The hull is built from a list of measured and predicted phases of these elements, in the same method. Most of those were relaxed by a learned potential and then loosely by DFT, which in a few left the potential's cell as it was.", "Without spin–orbit coupling, which lowers free atoms of Tl, Pb, Bi and Po, the cohesive energy is too high.", "The density takes Po's mass number as 209.", "The formation energy is relative to bcc Cs, bcc K and simple cubic Po.", "Our list of phases has no other structure of this formula, so none was compared.", "Nearly all the compounds of Po from which the hull is built are copies of like elements' compounds, so a missing competing phase is likelier than usual.", "Polonium has no stable isotope, so this crystal is radioactive.", "Without spin–orbit coupling, the gap in r²SCAN+rVV10 of a compound of Pb, Bi or Po can be far wider than the real one, as it is in PbTe and Bi₂Te₃.", "With spin–orbit coupling a gap in r²SCAN+rVV10 is usually too narrow, so it needn't be nearer the real one than the gap without."], "caution": "Some of these results are doubtful; see the notes after them.", "values": {"formation_energy_eV_per_atom": -0.864, "energy_above_hull_meV_per_atom": 63, "cohesive_energy_eV_per_atom": 2.51, "band_gap_eV": 0.18, "gap_is_direct": false, "least_direct_gap_eV": 0.65, "density_g_per_cm3": 4.81, "volume_Å3_per_atom": 50.92, "magnetic_order": "none", "formation_energy_with_spin_orbit_eV_per_atom": -0.804, "band_gap_with_spin_orbit_eV": 0.0, "states_at_fermi_level_with_spin_orbit_per_eV_per_atom": 0.25, "dimensions_of_bonding": 3, "is_polar": false, "nearest_neighbours_Å": {"Po–Po": 2.98, "K–Po": 3.69, "Cs–Po": 3.9}, "neighbours": {"Cs": "6 Po at 3.90 Å and 6 K at 4.82 Å", "K": "6 Po at 3.69 Å and 6 Cs at 4.82 Å", "Po": "1 Po at 2.98 Å, 3 K at 3.69 Å and 3 Cs at 3.90 Å [1 more Po at 3.89 Å]"}, "lowest_mixture_of_other_formulas": [{"formula": "KPo", "space_group": "Pbam", "share_of_atoms": 0.5, "formation_energy_eV_per_atom": -0.887, "structure_is_by_analogy": true}, {"formula": "CsPo", "space_group": "Pbam", "share_of_atoms": 0.5, "formation_energy_eV_per_atom": -0.966, "structure_is_by_analogy": true}], "energy_above_that_mixture_meV_per_atom": 63}, "structure": {"cell": {"a": 5.849, "c": 6.874}, "sites": [["Cs", "1a", 0, 0, 0], ["K", "1d", "1/3", "2/3", 0.5], ["Po", "2i", "2/3", "1/3", 0.2831]], "relaxed_in": "r²SCAN+rVV10", "before_relaxation": {"source": "a guess, made by putting other elements into another crystal's structure, with its cell estimated from like compounds, by learned potentials and a fit to DFT's volumes", "space_group": "P-6m2", "cell": {"a": 5.97, "c": 6.769}, "sites": [["Cs", "1a", 0, 0, 0], ["K", "1d", "1/3", "2/3", 0.5], ["Po", "2i", "2/3", "1/3", 0.2742]]}}, "notes_on_the_results": {"notes": ["With a gap as narrow as this crystal's, r²SCAN+rVV10 can put the wrong valley lowest, as it does in Ge.", "No moments survive from a start with parallel spins. The first, coarse run had moments, which died in the relaxation.", "The band gap is indirect, from Γ to A. The least direct gap lies at A.", "With spin–orbit coupling it has no gap, as the valence and conduction bands overlap by at least 0.24 eV."]}, "run_times": {"relaxation_and_ground_state": ["The learned potential PET-MAD, first guess at the structure, which DFT may not use (4 atoms): 16 s on 4 vCPUs (Intel Xeon).", "Our DFT code, r²SCAN+rVV10 single point, 4 runs (4 atoms): from 4 s (100 k-points, light settings) to 23 s (4×4×4 k-mesh, spin-polarised) on 4 vCPUs (Intel Xeon), summing to 45 s.", "Our DFT code, r²SCAN+rVV10 relaxation, 2 runs (4 atoms, 294 k-points, spin-polarised): 4.1 min (21 steps) and 4.4 min (23 steps) on 16 vCPUs (Intel Xeon).", "Our DFT code, r²SCAN+rVV10 relaxation (4 atoms, 294 k-points, 7 steps): 67 s on 4 vCPUs (Intel Xeon).", "Our DFT code, r²SCAN+rVV10 single point with band energies, 2 runs (4 atoms, 135 k-points): 9 s (bands at 6 k-points) and 20 s (bands at 72 k-points) on 4 vCPUs (Intel Xeon).", "Our DFT code, r²SCAN+rVV10+SOC single point with band energies (4 atoms, 100 k-points, bands at 10 k-points): 42 s on 4 vCPUs (Intel Xeon).", "Our DFT code, r²SCAN+rVV10+SOC single point with density of states (4 atoms, 900 k-points): 46 s on 16 vCPUs (Intel Xeon).", "Together these used 2.7 vCPU-hours."]}}